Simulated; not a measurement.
{"formula": "InSn2Se4", "space_group": "I-42d", "property": "orbital make-up of the electronic states", "method": {"name": "r²SCAN+rVV10, with Löwdin's projections of the states", "program": "our DFT code", "known_error": "In our tests on 61 crystals, our DFT code and VASP agreed within 0.05 eV on a centre and 1 point on a share nine times in ten, but another choice of orbitals often changes a share by 10 to 60% of itself, and typically moves a centre by 0.1 eV, or by 0.3 for an early metal's d and 0.7 for a metal's p."}, "notes": ["Our DFT code projects the states on free atoms' orbitals, made orthogonal by Löwdin's method, and our own script averages over energy, so counts and shares are approximate.", "A shell's centre is the mean energy of the middle 80% of its filled states, over all its element's atoms, and its marks are the means around their 10% and 90% points. Its count includes its share of the bonds, so a formally empty shell has one too.", "Energies are from the Fermi level, and states are counted down to −17 eV. A shell may have gaps between its marks, so its centre is a mean and needn't be a level. Weight in a distant band can pull a mark far out, and the centre too.", "Densities of states are of both spins, and are converged to about 5%, except beside narrow peaks and in dips. Those at the Fermi level are averaged over about 0.1 eV, so beside a steep edge they take in its tail.", "The rest of the states lies in shells that aren't named, such as most elements' outer s, or in no orbital, as between the atoms.", "These states are calculated without spin–orbit coupling, which would split In 5p, Se 4p and Sn 5p."], "structure": {"cell": {"a": 9.883, "c": 8.018}, "sites": [["In", "4a", 0, 0, 0], ["Sn", "8d", 0.2725, 0.25, 0.125], ["Se", "16e", 0.0356, 0.2469, 0.8804]], "relaxed_in": "r²SCAN+rVV10", "starting_structure": "a calculated one from the Alexandria database"}, "values": {"filled_shells": {"In 5s": {"electrons_per_atom": 1.0, "centre_eV": -6.47, "lower_mark_eV": -12.5, "upper_mark_eV": -4.2}, "In 5p": {"electrons_per_atom": 1.5, "centre_eV": null, "lower_mark_eV": null, "upper_mark_eV": -2.2}, "Sn 5s": {"electrons_per_atom": 1.7, "centre_eV": -6.17, "lower_mark_eV": -10.1, "upper_mark_eV": -0.6}, "Sn 5p": {"electrons_per_atom": 1.8, "centre_eV": null, "lower_mark_eV": null, "upper_mark_eV": -1.7}, "Se 4p": {"electrons_per_atom": 4.5, "centre_eV": -3.07, "lower_mark_eV": -6.2, "upper_mark_eV": -1.2}}, "states_at_the_fermi_level_per_eV_per_atom": 0.25, "mean_states_per_eV_per_atom_in_ranges_from_the_fermi_level": {"−1.5 to 0 eV": 0.33, "−0.3 to 0 eV": 0.29, "0 to 0.3 eV": 0.22, "0 to 1.5 eV": 0.19}, "shares_at_the_fermi_level_percent": {"Se 4p": 56, "Sn 5s": 28, "Sn 5p": 9, "In 5p": 1, "In 5s": 1, "the rest": 4}, "states_at_the_fermi_level_per_eV_per_atom_of_its_element": {"In 5s": 0.016, "In 5p": 0.023, "Sn 5s": 0.24, "Sn 5p": 0.08, "Se 4p": 0.25}}, "ground_state": {"method": "r²SCAN+rVV10", "program": "our DFT code", "energy_above_hull_meV_per_atom": 71, "magnetic_order": "none"}, "notes_on_the_results": {"notes": ["Part of In 5p lies far down, among the s bands, which pull its lower mark down to −13.6 eV, and can pull its centre too, which comes out at −6.23 eV, so neither is given as a value.", "Part of Sn 5p lies far down, among the s bands, which pull its lower mark down to −13.4 eV, and can pull its centre too, which comes out at −4.85 eV, so neither is given as a value.", "Within 1.5 eV of the Fermi level the density of states, per eV and atom and averaged over about 0.1 eV, is highest (0.46) at +1.40 eV. Within 1.5 eV of the Fermi level it is lowest (0.092) at +0.70 eV."]}, "run_times": {"this_property": ["Our DFT code, r²SCAN+rVV10 single point with density of states (14 atoms, 6×6×6 k-mesh, 11×11×11 k-mesh for the density of states): 75 s on 16 vCPUs (AMD EPYC)."]}}